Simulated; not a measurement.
{"formula": "La3Ga4Ge4", "space_group": "P2/m", "property": "electric field gradients and quadrupole couplings", "method": {"name": "r²SCAN", "program": "dft", "known_error": "In our tests on 74 crystals, 83 quadrupole couplings of various elements lay typically 10% from the measured ones, and within 25% four times in five, though small ones can be far off."}, "notes": ["The gradients are for atoms at rest. Vzz is the tensor's principal value of largest size. A coupling is the size of eQVzz/h, for the isotope's tabulated quadrupole moment Q (Stone, IAEA, INDC(NDS)-0833, 2021). A site's number counts its element's sites in the structure's order.", "At La1, La2, Ge1 and Ge2, a coarser mesh of k-points may change the gradient by up to a quarter, or by 0.04 × 10²¹ V/m² where it is small."], "caution": "Some of these results are doubtful; see the notes after them.", "structure": {"cell": {"a": 4.51, "b": 4.201, "c": 13.787, "beta": 98.53}, "sites": [["La", "1a", 0, 0, 0], ["La", "2n", 0.1412, 0.5, 0.2827], ["Ga", "2m", 0.329, 0, 0.8213], ["Ga", "2n", 0.2686, 0.5, 0.5414], ["Ge", "2m", 0.3569, 0, 0.645], ["Ge", "2n", 0.4751, 0.5, 0.0906]], "relaxed_in": "r²SCAN", "starting_structure": "a calculated one from the Alexandria database"}, "values": {"sites": {"La1": {"Vzz_1e21_V_per_m2": 5.47, "asymmetry": 0.72, "isotope": "139La", "quadrupole_coupling_size_MHz": 27.2, "highest_NQR_line_MHz": 5.51}, "La2": {"Vzz_1e21_V_per_m2": -7.17, "asymmetry": 0.36, "isotope": "139La", "quadrupole_coupling_size_MHz": 35.7, "highest_NQR_line_MHz": 7.56}, "Ga1": {"Vzz_1e21_V_per_m2": -2.83, "asymmetry": 0.69, "Vzz_axis": "at 15° to its shortest bond (to Ge)", "isotope": "69Ga", "quadrupole_coupling_size_MHz": 11.7, "highest_NQR_line_MHz": 6.29}, "Ga2": {"Vzz_1e21_V_per_m2": 5.59, "asymmetry": 0.87, "Vzz_axis": "along b", "isotope": "69Ga", "quadrupole_coupling_size_MHz": 23.1, "highest_NQR_line_MHz": 12.9}, "Ge1": {"Vzz_1e21_V_per_m2": 6.45, "asymmetry": 0.82, "isotope": "73Ge", "quadrupole_coupling_size_MHz": 30.6, "highest_NQR_line_MHz": 4.8}, "Ge2": {"Vzz_1e21_V_per_m2": 6.0, "asymmetry": 0.56, "isotope": "73Ge", "quadrupole_coupling_size_MHz": 28.4, "highest_NQR_line_MHz": 4.62}}}, "ground_state": {"method": "r²SCAN", "program": "dft", "energy_above_hull_meV_per_atom": 11, "magnetic_order": "none"}, "notes_on_the_results": {"notes": ["By Löwdin's projections, Ga1's p orbital along the axis of Vzz holds 0.76 electrons, and the two across it 0.73 each on average; Ga2's p orbital along the axis of Vzz holds 0.59 electrons, and the two across it 0.74 each on average. These counts move charge from anions to cations, so they compare only between sites with like neighbours, and to about 0.03 electron. In our tests an imbalance of under 0.2 electron followed the gradient poorly.", "Where the asymmetry is near 1, Vzz's sign and axis say little."]}, "run_times": {"this_property": ["r²SCAN single point with electric field gradients, 2 runs (11 atoms): 15 s (360 k-points) and 31 s (792 k-points) on 16 vCPUs (AMD EPYC).", "r²SCAN single point (11 atoms, 360 k-points): 21 s on 16 vCPUs (AMD EPYC).", "Together these used 18 vCPU-minutes."]}}